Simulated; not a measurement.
{"material": "amorphous SiO₂/largely crystalline HfO₂ with an oxide layer of 75% Ca and 25% V", "family": "dipole layers between amorphous silica and largely crystalline hafnia", "design": {"dopant": "Ca", "codopant": "V", "share": 25}, "added_cations_1e14_per_cm2": {"Ca": 5.44, "V": 1.81}, "method": "Learned potentials made this structure. NEP89 quenched the two films, and PET-MAD relaxed them, and then, with every mass set to 25 u, melted the middle of the stack at 5000 K, held it at 3200 K for 4.5 ps, cooled it to 1400 K in 9 ps and then to 100 K, and relaxed it. r²SCAN at 500 eV (PAW, Γ point, dipole correction) then relaxed it for up to 12 steps, towards 0.12 eV/Å. Atoms tagged 0 stayed where the potentials put them, and those tagged 2 moved as one body. The undoped stacks' and crystalline oxides' values were calculated beforehand in the DFT code, with the same PAW files. A threshold shift is the vacuum step of a blank, which is the same stack with a layer of HfO₂, less this stack's.", "check_against_measurements": "This method missed its check: for six elements, differences between mean shifts were 0.32 V off, where 0.25 was allowed and predicting no change gives 0.44. That supports a large change's direction, and not its size. The other quantities are unchecked. No measured shift was compared for Ca. No measured shift was compared for V.", "limits": "There is no silicon channel, gate metal or fixed charge, and the layer was put at the interface by hand. The potentials have no explicit long-range electrostatics. PET-MAD's energies favour large dipoles more than r²SCAN's do, so it probably exaggerates differences between layers. The slab's free faces can set its gap. The melt's height is fixed by an assumed volume for each oxide, which the added thickness mostly repeats.", "note": "This is one small glass. Its step scatters from glass to glass by 0.6 to 1.2 V, depending on the layer, so only the mean of many is a prediction. A state's shares are as the DFT code divides it among the atoms, and another division would give other shares.", "zero_of_the_shifts": "The blank only adds HfO₂ to HfO₂, which should shift nothing, yet its vacuum step lies 0.26 ± 0.05 V from that of the stack with no layer, for an unknown cause. So the zero of these shifts is unsure by about that much, and those from the blank were mostly more negative than the measured ones.", "threshold_shift_of_all_cells_V": {"mean": -0.585, "standard_error": 0.078, "cells": 127, "mean_from_the_stack_with_no_layer": -0.326}, "r2SCAN": {"vacuum_step_hafnia_less_silica_eV": -0.994, "slab_gap_eV": 2.374, "highest_filled_state_shares": {"O": 0.95, "Si": 0.0, "Hf": 0.05, "Ca": 0.01, "V": 0.0}, "lowest_empty_state_shares": {"O": 0.23, "Si": 0.01, "Hf": 0.01, "Ca": 0.01, "V": 0.75}, "threshold_shift_V": 0.028, "largest_force_left_eV_per_angstrom": 0.08, "dopants": {"Ca": {"effective_coordination_number": 5.15, "oxygen_bond_angstrom": 2.35, "share_of_its_oxygens_on_Si": 0.42, "share_of_its_oxygens_on_Hf": 0.65}, "V": {"effective_coordination_number": 3.7, "oxygen_bond_angstrom": 1.734, "share_of_its_oxygens_on_Si": 0.33, "share_of_its_oxygens_on_Hf": 0.56}}, "Si_O_Si_bridges": 42, "oxygens_on_one_Si": 12, "O_O_bonds": 0}, "HSE06_on_that_structure": {"vacuum_step_hafnia_less_silica_eV": -1.061, "slab_gap_eV": 3.692}, "structure_from_the_learned_potentials": {"cell_angstrom": [10.5, 10.5, 29.0], "elements": "O Si Si Si O O O Si O O O O O O O Si O O Si Si O O Si O O Si O O Si O Si O Si O Si O O O Si O O O O O Si Si O O O Si O O O O Si O O Si O O O O O Si O Si O Si Si Si O O O O Hf O O O Hf Hf O Hf O Hf Hf O O Hf O O O O Hf O O O O Hf Hf O O O Hf O O Hf O O O O Hf O Hf Hf O O Hf Hf Hf O O O O O O O O O Hf O O Hf Hf Hf Hf O O O O Hf O O O O Ca O Ca V O O O O O Ca Ca O O Ca O O Ca V O", "tags": "0001010110010101001110110111000101111000000100001001010101111010110001011212121111122222121211121222222211212221121212112122121111212212112221111111111111111111111", "positions_angstrom": [[7.743, 0.365, 5.603], [9.655, 6.299, 8.222], [7.18, 1.645, 6.478], [9.476, 6.237, 11.348], [1.966, 5.513, 5.805], [2.422, 3.375, 9.703], [10.245, 7.582, 7.437], [2.28, 9.662, 10.353], [2.817, 0.722, 10.464], [6.762, 8.245, 5.409], [7.498, 1.3, 8.056], [0.579, 1.981, 11.061], [8.402, 5.485, 7.571], [2.899, 3.641, 16.474], [0.429, 5.288, 8.144], [0.379, 0.637, 12.01], [3.124, 0.401, 6.83], [3.268, 7.054, 7.568], [2.274, 10.241, 14.111], [4.504, 7.543, 11.016], [8.196, 7.156, 11.836], [9.973, 4.476, 5.852], [7.981, 7.967, 13.169], [7.31, 9.426, 12.804], [5.882, 6.712, 7.396], [0.495, 7.603, 13.63], [0.256, 6.92, 12.17], [7.425, 10.254, 10.149], [1.796, 0.036, 7.7], [5.55, 1.588, 6.279], [4.544, 6.226, 8.154], [3.867, 10.494, 13.671], [3.195, 3.532, 8.246], [9.481, 6.639, 9.77], [5.358, 6.714, 13.978], [1.363, 0.812, 13.298], [9.39, 8.199, 14.022], [1.057, 1.199, 8.594], [6.973, 10.341, 8.605], [4.412, 6.795, 5.269], [4.245, 4.676, 7.772], [9.366, 8.758, 5.418], [4.045, 2.17, 8.355], [5.738, 8.556, 10.848], [7.913, 9.271, 5.998], [8.308, 4.665, 6.174], [7.144, 5.593, 5.37], [2.264, 9.379, 8.745], [4.422, 7.518, 14.998], [2.872, 6.86, 5.99], [5.365, 10.351, 8.247], [4.572, 6.495, 9.765], [7.734, 9.245, 7.647], [3.155, 8.462, 11.011], [6.051, 6.814, 5.784], [5.341, 5.131, 14.412], [7.751, 3.126, 6.148], [6.489, 9.85, 11.417], [0.828, 9.81, 11.119], [0.594, 0.526, 20.098], [2.375, 10.367, 15.683], [1.903, 3.441, 7.234], [9.231, 4.724, 11.701], [0.908, 4.65, 6.711], [0.893, 6.554, 14.784], [4.191, 2.68, 16.524], [0.64, 10.018, 6.728], [0.274, 8.526, 6.237], [4.538, 0.976, 7.397], [1.761, 1.894, 9.941], [1.712, 7.989, 5.599], [4.755, 6.797, 12.443], [6.812, 0.42, 16.096], [2.1, 5.816, 21.909], [9.864, 2.257, 19.608], [10.073, 2.32, 21.703], [8.261, 2.416, 17.717], [2.101, 9.316, 21.912], [4.418, 2.09, 19.671], [4.474, 5.698, 19.512], [3.359, 3.88, 19.363], [9.787, 5.86, 19.646], [1.581, 8.801, 13.653], [3.566, 9.315, 23.31], [6.231, 0.572, 22.208], [7.346, 2.323, 21.91], [4.818, 5.821, 21.726], [6.231, 7.57, 22.208], [4.69, 2.232, 15.035], [4.861, 0.569, 23.682], [6.927, 7.215, 14.14], [7.677, 4.072, 23.726], [9.851, 9.371, 19.566], [4.029, 1.526, 17.634], [0.793, 2.399, 18.245], [7.343, 9.321, 21.913], [5.914, 7.622, 20.143], [3.566, 2.314, 23.31], [8.823, 2.32, 23.29], [10.116, 7.57, 23.657], [7.675, 0.573, 23.725], [10.072, 5.819, 21.703], [3.565, 5.815, 23.308], [4.818, 9.32, 21.727], [0.711, 7.514, 20.112], [1.704, 4.183, 18.153], [2.418, 7.564, 23.726], [8.378, 9.17, 17.944], [2.418, 4.065, 23.726], [4.862, 7.566, 23.683], [0.987, 0.565, 22.191], [5.853, 9.205, 18.077], [1.949, 7.587, 18.498], [0.986, 4.065, 22.188], [5.987, 0.748, 19.746], [2.418, 0.565, 23.731], [6.428, 3.521, 14.962], [8.823, 5.819, 23.29], [7.21, 4.34, 18.16], [3.07, 5.956, 17.855], [10.117, 4.067, 23.659], [8.409, 6.067, 18.04], [10.114, 0.57, 23.658], [4.862, 4.069, 23.684], [8.668, 7.628, 19.997], [4.819, 2.322, 21.727], [5.595, 3.449, 16.958], [7.78, 4.498, 16.138], [4.446, 9.264, 19.6], [0.724, 4.238, 20.04], [2.101, 2.314, 21.912], [7.185, 7.63, 18.611], [0.986, 7.566, 22.188], [8.822, 9.319, 23.29], [7.227, 0.33, 18.011], [7.345, 5.82, 21.911], [8.697, 4.08, 19.609], [5.895, 4.014, 19.89], [7.676, 7.57, 23.725], [6.231, 4.071, 22.209], [10.072, 9.32, 21.703], [8.689, 0.614, 19.502], [8.411, 2.634, 14.614], [3.251, 9.047, 17.958], [4.589, 9.658, 16.028], [3.41, 7.467, 19.943], [9.598, 5.963, 16.064], [4.773, 1.538, 13.085], [6.345, 2.541, 13.173], [9.973, 1.189, 16.083], [10.486, 3.89, 16.279], [3.382, 0.479, 19.948], [0.569, 9.02, 18.039], [1.82, 0.403, 17.773], [3.009, 5.786, 15.471], [3.719, 2.508, 12.462], [5.898, 6.004, 18.128], [8.508, 0.246, 14.556], [5.542, 0.59, 11.737], [9.37, 0.703, 12.505], [8.52, 2.759, 12.114], [9.291, 2.69, 16.168], [0.554, 5.934, 17.992]]}, "structure_after_r2SCAN": {"cell_angstrom": [10.5, 10.5, 29.0], "elements": "O Si Si Si O O O Si O O O O O O O Si O O Si Si O O Si O O Si O O Si O Si O Si O Si O O O Si O O O O O Si Si O O O Si O O O O Si O O Si O O O O O Si O Si O Si Si Si O O O O Hf O O O Hf Hf O Hf O Hf Hf O O Hf O O O O Hf O O O O Hf Hf O O O Hf O O Hf O O O O Hf O Hf Hf O O Hf Hf Hf O O O O O O O O O Hf O O Hf Hf Hf Hf O O O O Hf O O O O Ca O Ca V O O O O O Ca Ca O O Ca O O Ca V O", "tags": "0001010110010101001110110111000101111000000100001001010101111010110001011212121111122222121211121222222211212221121212112122121111212212112221111111111111111111111", "positions_angstrom": [[7.743, 0.365, 5.603], [9.655, 6.299, 8.222], [7.18, 1.645, 6.478], [9.338, 6.153, 11.305], [1.966, 5.513, 5.805], [2.416, 3.359, 9.699], [10.245, 7.582, 7.437], [2.188, 9.646, 10.351], [2.741, 0.694, 10.481], [6.762, 8.245, 5.409], [7.498, 1.3, 8.056], [0.486, 1.976, 11.0], [8.402, 5.485, 7.571], [2.546, 3.586, 16.324], [0.429, 5.288, 8.144], [0.171, 0.626, 11.896], [3.124, 0.401, 6.83], [3.268, 7.054, 7.568], [2.015, 10.203, 14.001], [4.403, 7.533, 10.974], [8.023, 7.011, 11.818], [9.973, 4.476, 5.852], [7.795, 7.868, 13.119], [7.135, 9.321, 12.741], [5.882, 6.712, 7.396], [0.296, 7.549, 13.601], [0.088, 6.813, 12.168], [7.365, 10.247, 10.158], [1.796, 0.036, 7.7], [5.55, 1.588, 6.279], [4.544, 6.226, 8.154], [3.596, 10.442, 13.541], [3.195, 3.532, 8.246], [9.416, 6.642, 9.757], [5.184, 6.663, 13.947], [1.076, 0.768, 13.238], [9.198, 8.14, 13.954], [1.057, 1.199, 8.594], [6.973, 10.341, 8.605], [4.412, 6.795, 5.269], [4.245, 4.676, 7.772], [9.366, 8.758, 5.418], [4.045, 2.17, 8.355], [5.633, 8.533, 10.722], [7.913, 9.271, 5.998], [8.308, 4.665, 6.174], [7.144, 5.593, 5.37], [2.264, 9.379, 8.745], [4.238, 7.467, 14.951], [2.872, 6.86, 5.99], [5.365, 10.351, 8.247], [4.505, 6.449, 9.761], [7.734, 9.245, 7.647], [3.043, 8.428, 11.007], [6.051, 6.814, 5.784], [5.107, 5.076, 14.326], [7.751, 3.126, 6.148], [6.358, 9.808, 11.358], [0.695, 9.801, 11.033], [0.128, 0.478, 19.914], [2.085, 10.355, 15.566], [1.903, 3.441, 7.234], [9.089, 4.626, 11.568], [0.908, 4.65, 6.711], [0.664, 6.544, 14.798], [3.83, 2.615, 16.36], [0.64, 10.018, 6.728], [0.274, 8.526, 6.237], [4.538, 0.976, 7.397], [1.724, 1.893, 9.948], [1.712, 7.989, 5.599], [4.672, 6.811, 12.398], [6.481, 0.424, 15.927], [1.605, 5.768, 21.736], [9.427, 2.21, 19.43], [9.578, 2.273, 21.529], [7.903, 2.376, 17.568], [1.606, 9.269, 21.738], [3.958, 2.037, 19.513], [4.039, 5.664, 19.347], [2.915, 3.83, 19.198], [9.338, 5.826, 19.477], [1.379, 8.741, 13.556], [3.072, 9.267, 23.136], [5.736, 0.524, 22.034], [6.851, 2.276, 21.737], [4.323, 5.774, 21.552], [5.736, 7.522, 22.034], [4.34, 2.183, 14.864], [4.366, 0.521, 23.509], [6.767, 7.132, 14.133], [7.182, 4.024, 23.553], [9.397, 9.324, 19.385], [3.679, 1.451, 17.459], [0.379, 2.35, 18.083], [6.848, 9.274, 21.739], [5.432, 7.558, 19.95], [3.071, 2.267, 23.136], [8.328, 2.273, 23.117], [9.62, 7.523, 23.484], [7.18, 0.525, 23.552], [9.577, 5.772, 21.529], [3.07, 5.768, 23.134], [4.323, 9.273, 21.553], [0.232, 7.477, 19.932], [1.272, 4.132, 17.982], [1.923, 7.517, 23.552], [7.942, 9.134, 17.768], [1.924, 4.018, 23.552], [4.367, 7.519, 23.509], [0.492, 0.518, 22.017], [5.426, 9.196, 17.922], [1.507, 7.541, 18.336], [0.491, 4.018, 22.014], [5.528, 0.698, 19.621], [1.923, 0.517, 23.557], [6.126, 3.417, 14.846], [8.328, 5.772, 23.116], [6.795, 4.296, 18.014], [2.653, 5.91, 17.705], [9.622, 4.019, 23.485], [7.978, 6.032, 17.87], [9.619, 0.522, 23.484], [4.367, 4.021, 23.51], [8.187, 7.587, 19.828], [4.324, 2.274, 21.553], [5.237, 3.373, 16.806], [7.469, 4.4, 16.002], [3.989, 9.223, 19.43], [0.265, 4.188, 19.857], [1.606, 2.266, 21.738], [6.738, 7.589, 18.436], [0.491, 7.519, 22.014], [8.327, 9.272, 23.117], [6.798, 0.298, 17.864], [6.85, 5.773, 21.737], [8.246, 4.04, 19.457], [5.445, 3.976, 19.724], [7.181, 7.522, 23.551], [5.736, 4.023, 22.035], [9.576, 9.272, 21.529], [8.234, 0.574, 19.337], [8.11, 2.552, 14.471], [2.826, 8.982, 17.791], [4.248, 9.62, 15.917], [2.932, 7.428, 19.792], [9.238, 5.939, 15.936], [4.502, 1.494, 12.974], [6.042, 2.529, 13.035], [9.655, 1.153, 15.971], [10.144, 3.866, 16.131], [2.906, 0.436, 19.757], [0.131, 8.977, 17.868], [1.404, 0.355, 17.625], [2.777, 5.754, 15.397], [3.458, 2.436, 12.298], [5.466, 5.945, 17.954], [8.262, 0.188, 14.439], [5.385, 0.511, 11.696], [9.144, 0.687, 12.34], [8.23, 2.722, 12.012], [8.958, 2.655, 16.042], [0.127, 5.888, 17.839]]}, "run_times": ["melt and quench of 2 cells with the learned potential PET-MAD, 64 runs (163 atoms): 2,409 to 5,309 s each on 4 vCPUs (AMD EPYC, Intel Xeon).", "r²SCAN relaxation, 127 runs (163 atoms): 123 to 1,104 s each on 16 vCPUs (AMD EPYC, Intel Xeon).", "HSE06 single point, 4 runs (163 atoms): 705 to 958 s each on 16 vCPUs (AMD EPYC, Intel Xeon)."]}